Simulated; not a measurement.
{"formula": "Ga5Al", "space_group": "Cmmm", "property": "optical response and colour of a metal", "method": {"name": "r²SCAN", "program": "dft", "known_error": "In our tests on 21 metals, its reflectance near 633 nm missed the measured one by 4 percentage points in the median, but by 19 to 28 in copper, TiN and AuAl₂, and in an earlier test by 38 in VN."}, "notes": ["The spectrum is that of independent particles, without local fields or spin–orbit coupling. The free electrons' damping isn't calculated, but taken as 0.1 eV. The transitions between bands are smeared by 0.1 eV, and their lifetimes, which would smooth peaks and dips, are left out.", "A reflectance is a flat surface's at normal incidence, and the colour is that of its mirror reflection in daylight. They and ε are means over polarisations. The film is free-standing and has that mean ε, and the sunlight is AM1.5G. The sphere is far smaller than the wavelength, and a value for a range is a mean over photon energy.", "The lowest plasmon is taken as the first energy at which ε₁ rises through zero with an ε₂ under 2, or under 5 if that zero is sharp. The strongest peak of energy loss can lie far higher. Over 8 eV ε₁ often grazes zero, so the plasmon can be many eV wide, and another zero could have counted. Its energy hasn't been tested against measurement."], "caution": "The crystal's structure or ground state is in some doubt; see the notes after the results.", "values": {"unscreened_plasma_energy_of_free_electrons_eV": 11.82, "least_unscreened_plasma_energy_over_polarisations_eV": 11.23, "polarisation_of_plasmon_and_onset": "along a", "lowest_plasmon_eV": 13.97, "interband_onset_eV": null, "reflectance_percent": {"450 nm": 94, "550 nm": 94, "633 nm": 93, "650 nm": 93}, "permittivity_at_633_nm": {"ε1": -62, "ε2": 18}, "interband_ε2": {"0.5 eV": 169, "0.75 eV": 79, "1 eV": 63, "1.25 eV": 53, "1.5 eV": 38, "2 eV": 15, "3 eV": 4.3, "5 eV": 0.82}, "plasmonic_quality_−ε1/ε2_at_633_nm": 3.5, "colour_CIELAB": {"L*": 97, "a*": 0, "b*": 0, "C*": 0}, "sunlight_absorbed_by_an_opaque_piece_percent": 7, "daylight_through_a_10_nm_film_percent": 8, "width_of_hyperbolic_range_eV": 0.0, "absorption_of_a_small_sphere_in_water_um2_per_um3": {"400 to 700 nm": 1.7, "700 to 1350 nm": 0.55}, "mean_interband_ε2_from_800_to_2500_nm": 69}, "structure": {"cell": {"a": 4.449, "b": 11.97, "c": 3.916}, "sites": [["Ga", "2a", 0, 0, 0], ["Ga", "4i", 0, 0.3329, 0], ["Ga", "4j", 0, 0.1642, 0.5], ["Al", "2c", 0.5, 0, 0.5]], "relaxed_in": "r²SCAN", "starting_structure": "a calculated one from the Alexandria database"}, "ground_state": {"method": "r²SCAN", "program": "dft", "energy_above_hull_meV_per_atom": 131, "magnetic_order": "none"}, "notes_on_the_results": {"notes": ["The free electrons' plasma energy is 11.82 eV (12.6 along a, 11.2 along b and 11.6 along c). The plasmon is given for light polarised along a, where the crystal conducts best. With the transitions between bands, the lowest plasmon lies at 13.97 eV, where that polarisation's ε₁ rises through zero and ε₂, with the free electrons' part, is 0.03.", "For light polarised along a, the ε₂ of the transitions between bands is already over 1 at 0.3 eV, the lowest energy that is looked at, so no onset is given. But it falls under 1 higher up. Counting only energies below 5 eV, it stays there longest from 3.73 eV, and that stretch lasts up to 19 eV, as far as is looked. A clear window, in which it stays under 1 just above the plasmon, is looked for only where the plasmon lies under 5 eV.", "At 633 nm, depending on the polarisation, it reflects 97% along a, 93% along b and 91% along c, a contrast of 6 points.", "The absorption of a small sphere of it in water has no strong, clear peak between 0.5 and 5 eV, but rises to 15 μm² per μm³ by 5 eV. The sphere's plasmon needs ε₁ near −3.5 and a small ε₂.", "The remaining notes are on the crystal's structure and ground state.", "Another structure of this formula, one from Alexandria in space group I4/mcm, lies 21 meV per atom below the crystal."]}, "run_times": {"this_property": ["r²SCAN single point with independent-particle optics (6 atoms, 576 k-points, 288-point k-mesh for the optics, 67 bands, k·p interpolation between the k-points): 5.7 min on 4 vCPUs (Intel Xeon)."]}}